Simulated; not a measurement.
{"formula": "BaCaCo2Fe2O7", "space_group": "P1", "property": "band gap", "method": {"name": "HSE06, without phonons or spin–orbit coupling", "program": "dft", "known_error": "In our tests on 44 magnetic insulators of 3d metals, HSE06 missed the measured gap, mostly an edge of absorption, by 0.7 eV on average, and was usually too wide."}, "notes": ["Whether the gap is direct is judged in the zone of the magnetic cell, which is twice as large as the crystal's primitive cell and folds its bands.", "The remaining notes are on the crystal's structure and ground state.", "r²SCAN+U can choose the wrong magnetic order, or give one to a crystal that really has none."], "caution": "The crystal's structure or ground state is in some doubt; see the notes after the results.", "structure": {"cell": {"a": 6.369, "b": 6.377, "c": 10.261, "alpha": 89.72, "beta": 89.83, "gamma": 60.15}, "sites": [["Ba", "1a", 0, 0, 0], ["Ba", "1a", 0.3296, 0.3375, 0.5581], ["Ca", "1a", 0.0006, 0.0026, 0.6562], ["Ca", "1a", 0.3322, 0.3367, 0.1551], ["Co", "1a", 0.0068, 0.5152, 0.8474], ["Co", "1a", 0.324, 0.8702, 0.3483], ["Co", "1a", 0.4734, 0.0132, 0.8468], ["Co", "1a", 0.5143, 0.4771, 0.8452], ["Fe", "1a", 0.6624, 0.6763, 0.5975], ["Fe", "1a", 0.6642, 0.6687, 0.0872], ["Fe", "1a", 0.8165, 0.333, 0.3453], ["Fe", "1a", 0.8656, 0.813, 0.3415], ["O", "1a", 0.1365, 0.2058, 0.3016], ["O", "1a", 0.143, 0.1899, 0.7861], ["O", "1a", 0.185, 0.6762, 0.2886], ["O", "1a", 0.1877, 0.6623, 0.7793], ["O", "1a", 0.3571, 0.8932, 0.5332], ["O", "1a", 0.437, 0.9815, 0.0361], ["O", "1a", 0.5835, 0.4389, 0.0338], ["O", "1a", 0.6579, 0.1523, 0.7786], ["O", "1a", 0.665, 0.6717, 0.7791], ["O", "1a", 0.6741, 0.6663, 0.2781], ["O", "1a", 0.6892, 0.1384, 0.292], ["O", "1a", 0.7602, 0.3676, 0.5253], ["O", "1a", 0.8763, 0.7704, 0.5225], ["O", "1a", 0.9769, 0.5854, 0.0351]], "relaxed_in": "r²SCAN+U (U = 2.3 eV on Co and 2.5 eV on Fe)", "starting_structure": "a calculated one from the Materials Project"}, "values": {"band_gap_eV": 2.38, "gap_type": "indirect, but nearly direct", "least_direct_gap_eV": 2.4, "sizes_of_the_largest_moments_within_atomic_spheres_μB": {"Fe": 3.74, "Co": 2.44, "O": 0.26}}, "ground_state": {"method": "r²SCAN+U", "program": "dft", "energy_above_hull_meV_per_atom": 15, "band_gap_eV": 1.51, "magnetic_order": "antiferromagnetic"}, "notes_on_the_results": {"notes": ["The remaining notes are on the crystal's structure and ground state.", "The crystal's relaxation began in space group Cm with 26 atoms in the primitive cell, and didn't keep that symmetry."]}, "run_times": {"this_property": ["HSE06 single point with band energies (52 atoms, 8 k-points, bands at 5 k-points, spin-polarised): 5.8 min on 32 vCPUs (Intel Xeon)."]}}